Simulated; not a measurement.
{"formula": "Tl2MnZr2Se6", "space_group": "C2/m", "property": "magnetic ground state among collinear orders", "method": {"name": "r²SCAN+rVV10", "program": "dft", "known_error": "On insulators without a U in our tests, it told rightly whether a magnet has a net moment or is an antiferromagnet in 124 of 135, missed measured ordered moments by 0.4 μB on average, and gave an order to 9 of 22 that really have none. Its competing phases and elements may have used any of our builds. Put on one zero, their energies agreed within 0.13 meV per atom in nine of ten, but about one magnetic run in fifty ended in another state."}, "notes": ["The moments are spins alone, and a site's is that within a sphere whose radius is about 0.4 of its atom's shortest bond.", "The values with spin–orbit coupling rest on a further run, with no atom moved and the spins started along c. All the others leave it out.", "Without a U, the gap in r²SCAN+rVV10 of a compound with moments on an open d shell can be several times too narrow.", "The nearest spins form triangles, whose three spins can't all be opposed. So a non-collinear order, which this search leaves out, may be lower."], "caution": "Some of these results are doubtful; see the notes after them.", "values": {"magnetic_order": "antiferromagnetic", "kind_of_order_is_decided_in_this_method": true, "net_moment_μB_per_formula_unit": 0.0, "site_moments_μB": {"Mn": [4.38, -4.38]}, "with_spin_orbit": {"sizes_of_spin_moments_μB": {"Mn": 4.38}}, "without_it_on_the_same_k_points": {"sizes_of_spin_moments_μB": {"Mn": 4.38}}, "list_of_orders": [{"order": "the ground state's order (spins opposed in 2/3 of the Mn–Mn pairs at 6.68 Å and all at 8.06 Å)", "energy_meV_per_magnetic_atom": -4.9}, {"order": "spins opposed in 2/3 of the Mn–Mn pairs at 6.68 Å and none at 8.06 Å", "energy_meV_per_magnetic_atom": -4.7}, {"order": "spins opposed in none of the Mn–Mn pairs at 6.68 Å and all at 8.06 Å", "energy_meV_per_magnetic_atom": -1.3}, {"order": "parallel spins", "energy_meV_per_magnetic_atom": 0}]}, "structure": {"cell": {"a": 6.684, "b": 11.551, "c": 8.052, "beta": 105.96}, "sites": [["Tl", "4g", 0, 0.1663, 0], ["Mn", "2c", 0, 0, 0.5], ["Zr", "4h", 0, 0.3324, 0.5], ["Se", "4i", 0.2718, 0, 0.3027], ["Se", "8j", 0.235, 0.1669, 0.6984]], "relaxed_in": "r²SCAN+rVV10", "starting_structure": "a calculated one from the Alexandria database"}, "ground_state": {"method": "r²SCAN+rVV10", "program": "dft", "energy_above_hull_meV_per_atom": 12}, "notes_on_the_results": {"notes": ["By their coarse meshes of k-points, the list's energies can be several meV off.", "Spins are opposed in 2/3 of the Mn–Mn pairs at 6.68 Å and in all at 8.05 Å. The spins form alternating (1 1 −1) layers, 5.2 Å apart. With its spins parallel, the net moment is 5.00 μB per formula unit, which counts the spin outside the spheres too.", "This is the lowest state found from six collinear starts. The list's distances and energies, per Mn, are from rougher runs with fewer k-points, on the structure relaxed from parallel spins. With the two compared states relaxed and with the full k-points, this state lies 2.0 meV per Mn below parallel spins. The list leaves out further states, from +0.2 up."]}}